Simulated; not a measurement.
{"formula": "C3H5NO2SZn", "space_group": "P2_12_12_1", "property": "band gap under pressure", "method": {"name": "r²SCAN+rVV10, from cells of slightly less and more volume with the shape and atoms relaxed, at 0 K", "program": "dft", "known_error": "In our tests of r²SCAN on nine mostly stiff crystals without moments, the gap's dE/d ln V was on average 1.0 eV from the measured one and its dE/dP 7 meV per GPa, though a soft crystal's error per GPa can be many times that."}, "notes": ["The remaining notes are on the crystal's structure and ground state.", "The gap in r²SCAN+rVV10 is typically 20 to 30% too narrow, by our tests."], "caution": "Some of these results are doubtful; see the notes after them.", "values": {"gap_slope_with_pressure_meV_per_GPa": null, "gap_slope_with_log_volume_eV": null, "least_direct_gap_slope_with_log_volume_eV": -0.81, "hydrostatic_bulk_modulus_GPa": 24.1}, "structure": {"cell": {"a": 5.931, "b": 8.739, "c": 9.35}, "sites": [["N", "4a", 0.1788, 0.2069, 0.24], ["H", "4a", 0.0204, 0.2256, 0.2774], ["H", "4a", 0.1342, 0.3672, 0.7242], ["H", "4a", 0.1936, 0.1933, 0.6341], ["H", "4a", 0.162, 0.8231, 0.9396], ["H", "4a", 0.1891, 0.0916, 0.2251], ["Zn", "4a", 0.2295, 0.3221, 0.0505], ["C", "4a", 0.0815, 0.2487, 0.7105], ["C", "4a", 0.1582, 0.7439, 0.8486], ["C", "4a", 0.2277, 0.5861, 0.9028], ["O", "4a", 0.0966, 0.5228, 0.9941], ["O", "4a", 0.094, 0.4706, 0.358], ["S", "4a", 0.1083, 0.1454, 0.88]], "relaxed_in": "r²SCAN+rVV10", "starting_structure": "a measured one from the Crystallography Open Database"}, "ground_state": {"method": "r²SCAN+rVV10", "program": "dft", "energy_above_hull_meV_per_atom": 161, "band_gap_eV": 4.61, "magnetic_order": "none"}, "notes_on_the_results": {"notes": ["With 2% less and more volume (steps of 0.02 in ln V), and the shape and atoms relaxed, the pressure changes by +0.53 and −0.44 GPa, which is a bulk modulus of 24.1 GPa. Each 1% of volume changes a by 0.48%, b by 0.29% and c by 0.23%.", "The r²SCAN+rVV10 gap changes by −7 meV when squeezed and by −1 meV when stretched. Those make no single slope. The squeezed side alone gives a dE/d ln V of 0.36 eV and the stretched side −0.07, and neither counts as a result.", "The least direct gap changes by +14 meV when squeezed and by −19 meV when stretched, so its dE/d ln V is −0.81 eV and its dE/dP is 33.8 meV per GPa.", "A slope of under 1 eV in the volume is within the method's error, so even its sign is unsure."]}, "run_times": {"this_property": ["r²SCAN+rVV10 relaxation in a fixed cell, 6 runs (52 atoms, 90 k-points): from 32 s (2 steps) to 92 s (9 steps) on 16 vCPUs (AMD EPYC), summing to 6.4 min.", "r²SCAN+rVV10 single point with band energies, 3 runs (52 atoms, 24 k-points): from 26 s to 29 s (both of those: bands at 54 k-points) on 16 vCPUs (AMD EPYC), summing to 84 s.", "Together these used 2.1 vCPU-hours."]}}